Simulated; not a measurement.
{"formula": "La2Ir4ZnAs3", "space_group": "P-4m2", "property": "optical response and colour of a metal", "method": {"name": "r²SCAN", "program": "dft", "known_error": "In our tests on 21 metals, its reflectance near 633 nm missed the measured one by 4 percentage points in the median, but by 19 to 28 in copper, TiN and AuAl₂, and in an earlier test by 38 in VN."}, "notes": ["The spectrum is that of independent particles, without local fields or spin–orbit coupling. The free electrons' damping isn't calculated, but taken as 0.1 eV. The transitions between bands are smeared by 0.1 eV, and their lifetimes, which would smooth peaks and dips, are left out.", "A reflectance is a flat surface's at normal incidence, and the colour is that of its mirror reflection in daylight. They and ε are means over polarisations. The film is free-standing and has that mean ε, and the sunlight is AM1.5G. The sphere is far smaller than the wavelength, and a value for a range is a mean over photon energy.", "r²SCAN misplaces the f levels of La, so the transitions from or to them are unreliable.", "The lowest plasmon is taken as the first energy at which ε₁ rises through zero with an ε₂ under 2, or under 5 if that zero is sharp. The strongest peak of energy loss can lie far higher. Over 8 eV ε₁ often grazes zero, so the plasmon can be many eV wide, and another zero could have counted. Its energy hasn't been tested against measurement."], "structure": {"cell": {"a": 4.231, "c": 10.316}, "sites": [["La", "2g", 0, 0.5, 0.2556], ["Ir", "1a", 0, 0, 0], ["Ir", "1b", 0.5, 0.5, 0], ["Ir", "2g", 0, 0.5, 0.6298], ["Zn", "1c", 0.5, 0.5, 0.5], ["As", "1d", 0, 0, 0.5], ["As", "2g", 0, 0.5, 0.8641]], "relaxed_in": "r²SCAN", "starting_structure": "a calculated one from the Alexandria database"}, "values": {"unscreened_plasma_energy_of_free_electrons_eV": 3.12, "least_unscreened_plasma_energy_over_polarisations_eV": 2.15, "polarisation_of_plasmon_and_onset": "across c", "lowest_plasmon_eV": 15.27, "interband_onset_eV": null, "reflectance_percent": {"450 nm": 47, "550 nm": 47, "633 nm": 48, "650 nm": 49}, "permittivity_at_633_nm": {"ε1": 5.7, "ε2": 18}, "interband_ε2": {"0.5 eV": 33, "0.75 eV": 19, "1 eV": 25, "1.25 eV": 22, "1.5 eV": 18, "2 eV": 17, "3 eV": 16, "5 eV": 9.2}, "colour_CIELAB": {"L*": 74, "a*": 1, "b*": 0, "C*": 1}, "sunlight_absorbed_by_an_opaque_piece_percent": 50, "daylight_through_a_10_nm_film_percent": 26, "width_of_hyperbolic_range_eV": 0.0, "absorption_of_a_small_sphere_in_water_um2_per_um3": {"400 to 700 nm": 13, "700 to 1350 nm": 5.3}, "mean_interband_ε2_from_800_to_2500_nm": 22}, "ground_state": {"method": "r²SCAN", "program": "dft", "energy_above_hull_meV_per_atom": 29, "magnetic_order": "none"}, "notes_on_the_results": {"notes": ["The free electrons' plasma energy is 3.12 eV (3.5 across c and 2.2 along c). The plasmon is given for light polarised across c, where the crystal conducts best. That polarisation's ε₁ first rises through zero at 0.73 eV, but with an ε₂ of 19 that is too damped to count as a plasmon. The lowest zero that is sharp, or has little loss, is the plasmon at 15.27 eV.", "For light polarised across c, the ε₂ of the transitions between bands is already over 1 at 0.3 eV, the lowest energy that is looked at, so no onset is given. A clear window, in which it stays under 1 just above the plasmon, is looked for only where the plasmon lies under 5 eV.", "At 633 nm, depending on the polarisation, it reflects 47% across c and 49% along c, a contrast of 2 points.", "The absorption of a small sphere of it in water has no strong, clear peak between 0.5 and 5 eV, but rises to 47 μm² per μm³ by 5 eV. The sphere's plasmon needs ε₁ near −3.5 and a small ε₂.", "From 6.98 eV to 7.24 eV, ε₁ is negative for one polarisation and positive for another, and that is the widest of several such stretches. But to count as hyperbolic it has to be larger in size than ε₂ in both, and no such range is 0.05 eV wide. Within that stretch it comes nearest at 7.17 eV, where ε is −0.44 + 8.5i across c and 0.42 + 8.6i along c."]}, "run_times": {"this_property": ["r²SCAN single point with independent-particle optics (10 atoms, 300 k-points, 75-point k-mesh for the optics, 175 bands, k·p interpolation between the k-points): 82 s on 4 vCPUs (AMD EPYC)."]}}